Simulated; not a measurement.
{"formula": "LaRuIrGe2", "space_group": "I-4m2", "property": "band gap", "method": {"name": "HSE06, without phonons or spin–orbit coupling", "program": "dft", "known_error": "In our tests HSE06 closed several narrow gaps, of up to 0.3 eV, and an optical one of 0.75 eV. A zero can also be false where the real crystal has a lower symmetry."}, "structure": {"cell": {"a": 4.257, "c": 10.348}, "sites": [["La", "2a", 0, 0, 0], ["Ru", "2c", 0, 0.5, 0.25], ["Ir", "2d", 0, 0.5, 0.75], ["Ge", "4e", 0, 0, 0.3682]], "relaxed_in": "r²SCAN", "starting_structure": "a calculated one from the Materials Project"}, "values": {"band_gap_eV": 0.0, "band_gap_with_spin_orbit_eV": null}, "ground_state": {"method": "r²SCAN", "program": "dft", "energy_above_hull_meV_per_atom": 0, "band_gap_eV": 0.0, "band_gap_with_spin_orbit_eV": 0.0, "magnetic_order": "none"}, "notes_on_the_results": {"notes": ["HSE06 with spin–orbit coupling wasn't run, since so plain a metal would have no gap with it either."]}, "run_times": {"this_property": ["HSE06 single point with band energies (5 atoms, 147 k-points, bands at 9 k-points): 66 s on 16 vCPUs (AMD EPYC)."]}}